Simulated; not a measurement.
{"formula": "Rb3Ag2NpBr9", "space_group": "P-3m1", "property": "magnetic ordering temperature, exchange couplings and magnons", "method": {"name": "r²SCAN+U (U = 1 eV on Np) fit to collinear orders' energies, with a classical Monte Carlo", "program": "The DFT code and UppASD 6.0.2", "known_error": "Our tests had too few crystals with such spins to give its error."}, "notes": ["These values belong to the calculated collinear order, which may well not be the real one, and another order would have others.", "The couplings are from the energies of collinear orders, with the relaxed crystal held. 6 runs were made, in cells of up to 30 atoms. The k-meshes have 18 to 36 points.", "The Curie–Weiss temperature is much rougher than an ordering temperature, and can have the wrong sign where couplings compete.", "With the same couplings, quantum spins S would have mean-field and Curie–Weiss temperatures (S + 1)/S times as large as these classical ones.", "With a U the couplings and magnons may still be too strong. Classical spins order too low, which can hide that in the temperature.", "The remaining notes are on the crystal's structure and ground state.", "The ground state's moments on neptunium are the spins alone, without the orbital moments that spin–orbit coupling brings. The real moments on neptunium, and their order, may be quite different, or they may vanish.", "r²SCAN+U can choose the wrong magnetic order, or give one to a crystal that really has none."], "caution": "Some of these results are doubtful; see the notes after them.", "structure": {"cell": {"a": 7.907, "c": 9.84}, "sites": [["Rb", "1a", 0, 0, 0], ["Rb", "2d", "1/3", "2/3", 0.2693], ["Ag", "2d", "1/3", "2/3", 0.849], ["Np", "1b", 0, 0, 0.5], ["Br", "3e", 0.5, 0, 0], ["Br", "6i", 0.1649, 0.8351, 0.6638]], "relaxed_in": "r²SCAN+U (U = 1 eV on Np)", "starting_structure": "a calculated one from the Alexandria database"}, "values": {"neel_temperature_K": null}, "ground_state": {"method": "r²SCAN+U", "program": "dft", "energy_above_hull_meV_per_atom": 38, "magnetic_order": "antiferromagnetic"}, "notes_on_the_results": {"notes": ["The fit is too poor for any of the figures below to be given as a value. Such a misfit comes from couplings of more than two spins, from orbitals that are filled differently in different orders, or from longer couplings than could be fitted.", "They are fitted to E = −Σ J e·e over pairs of unit vectors, so a positive J favours parallel spins. There are 2 couplings, out to 9.8 Å, which take in those of longer bonds. The fit misses the energies by 0.23 meV per spin, where those energies span 3.7 meV per spin. The spins are Np 3.0 μB, by the orders' net moments. Spin–orbit coupling is left out, and the functional describes the f moments of Np badly, so what follows may be far from the truth.", "The chief couplings in meV, each with the first atom's number of such neighbours and how their spins lie: Np–Np −0.70 (6 at 7.91 Å, 67% opposed), −0.43 (2 at 9.84 Å, opposed).", "All of one atom's couplings add up to: Np +2.26 meV. In such a sum each counts as positive where it favours this order. In the model, parallel spins lie 3.7 meV per spin above this order, with the structure held.", "Cooled in UppASD, the model ends in a spiral or canted state, 0.35 meV per spin below this order. That gain is 23.6% of the cooled state's energy. In that state the Np–Np pairs at 7.91 Å that are parallel in this order have a mean cosine of −0.50, and the Np–Np pairs at 7.91 Å that are opposed in this order have a mean cosine of −0.50. The gain is under twice what the fit misses its own energies by, so it doesn't show which state is really lower.", "In a classical Monte Carlo (UppASD) the cooled state orders at 6.5 K, against 11 K in mean field. That state isn't the collinear order that was calculated. The order's stiffness depends on distant couplings, which stand in for all longer ones, so the Monte Carlo's figure is rough. The Curie–Weiss temperature is −20 K for these classical spins.", "The remaining notes are on the crystal's structure and ground state.", "The ground state's band edges weren't searched for again with spin–orbit coupling, so its gap with that may be too wide."]}, "run_times": {"this_property": ["r²SCAN+U single point, 6 runs (30 atoms, spin-polarised): from 57 s to 1.9 min (both of those: 18 k-points) on 16 vCPUs (Intel Xeon), summing to 8.5 min.", "UppASD, classical Heisenberg Monte Carlo temperature scan with the model's ground state (2 spins and 8 couplings per cell, supercells of some thousands of spins): 38 s on 16 vCPUs (AMD EPYC).", "Together these used 2.4 vCPU-hours."]}}